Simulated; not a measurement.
{"formula": "SrCd2O3", "space_group": "Immm", "property": "effective masses", "method": {"name": "r²SCAN without spin–orbit coupling or phonons, as the bare bands' conductivity masses, averaged over each edge's carriers at 300 K", "program": "The DFT code and BoltzTraP2 26.3.1", "known_error": "In our tests against HSE06 with spin–orbit coupling, r²SCAN's mean masses were 8% off for the electrons of 12 semiconductors and 13% off for the holes of nine, which were mostly too light."}, "notes": ["A carrier's mass is the harmonic mean over directions.", "The distance to the next band is the least at one k-point, among the states within 0.1 eV of the edge.", "Coordinates of k are in the reciprocal axes of the conventional cell.", "The remaining notes are on the crystal's structure and ground state.", "The gap of an oxide of Zn, Cd, In or tetravalent Sn in r²SCAN is often half the real one."], "caution": "Some of these results are doubtful; see the notes after them.", "structure": {"cell": {"a": 3.423, "b": 4.931, "c": 10.151}, "sites": [["Sr", "2a", 0, 0, 0], ["Cd", "4i", 0, 0, 0.3316], ["O", "2d", 0.5, 0, 0.5], ["O", "4j", 0.5, 0, 0.1792]], "relaxed_in": "r²SCAN", "starting_structure": "a calculated one from the Alexandria database"}, "values": {"electron_mass_mₑ": 0.23, "electron_masses_by_direction_mₑ": {"along a": 0.21, "along c": 0.22, "along b": 0.27}, "electron_density_of_states_mass_mₑ": 0.22, "effective_density_of_conduction_states_at_300_K_per_cm3": 2.7e+18, "conduction_bottom_at": "Γ", "distance_to_the_next_conduction_band_eV": 4.13, "hole_mass_mₑ": 1.1, "hole_masses_by_direction_mₑ": {"along a": 0.72, "along c": 1.1, "along b": 3.2}, "hole_density_of_states_mass_mₑ": 7.2, "effective_density_of_valence_states_at_300_K_per_cm3": 4.9e+20, "valence_top_at": "zone-boundary point k = (0, 0, 1)", "distance_to_the_next_valence_band_eV": 0.01}, "ground_state": {"method": "r²SCAN", "program": "dft", "energy_above_hull_meV_per_atom": 12, "magnetic_order": "none"}, "notes_on_the_results": {"notes": ["The valence band comes within 0.02 eV of its top at Γ too.", "HSE06 puts a band edge in another valley, so the masses may differ from these."]}, "run_times": {"this_property": ["r²SCAN single point with band energies, 5 runs (6 atoms, 120 k-points): from 10 s (bands at 110 k-points) to 21 s (bands at 320 k-points) on 4 vCPUs (Intel Xeon), summing to 72 s.", "BoltzTraP2, band interpolation and Boltzmann transport (6 atoms, 4 bands, 616 irreducible k-points): 7 s on 4 vCPUs (AMD EPYC).", "Together these used 5.3 vCPU-minutes."]}}